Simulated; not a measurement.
{"formula": "KCeZnSe3", "space_group": "Cmcm", "property": "effective masses", "method": {"name": "r²SCAN+rVV10 without spin–orbit coupling or phonons, as the bare bands' conductivity masses, averaged over each edge's carriers at 300 K", "program": "The DFT code and BoltzTraP2 26.3.1"}, "notes": ["A carrier's mass is the harmonic mean over directions.", "The distance to the next band is the least at one k-point, among the states within 0.1 eV of the edge.", "The masses are averaged over magnetic domains.", "The moments are held in their order, which a real crystal may have lost at 300 K. Another order, even of nearly the same energy, can halve or double a heavy mass.", "Values are capped at 50 mₑ. A heavier mass is only rough, and the interpolation's noise can make it far too light.", "The remaining notes are on the crystal's structure and ground state.", "r²SCAN leaves the 4f electron of trivalent Ce at the Fermi level, which can make an insulator a metal. A partly filled 4f shell has several states in r²SCAN, and a calculation can end in one that is up to 0.1 eV per atom above the lowest.", "r²SCAN+rVV10 can choose the wrong magnetic order, or give one to a crystal that really has none."], "caution": "Some of these results are doubtful; see the notes after them.", "structure": {"cell": {"a": 4.234, "b": 14.258, "c": 11.321}, "sites": [["K", "4c", 0, 0.2542, 0.25], ["Ce", "4a", 0, 0, 0], ["Zn", "4c", 0, 0.5381, 0.25], ["Se", "4c", 0, 0.9343, 0.25], ["Se", "8f", 0, 0.3668, 0.5723]], "relaxed_in": "r²SCAN+rVV10", "starting_structure": "a calculated one from the Open Quantum Materials Database"}, "values": {"electron_mass_mₑ": 15, "electron_masses_by_direction_mₑ": {"along a": 7.0, "along c": 26, "along b": "over 50"}, "electron_density_of_states_mass_mₑ": 19, "effective_density_of_conduction_states_at_300_K_per_cm3": 2e+21, "distance_to_the_next_conduction_band_of_its_spin_eV": 0.0, "hole_mass_mₑ": "over 50", "hole_masses_by_direction_mₑ": {"along a": "over 50", "along c": "over 50", "along b": "over 50"}, "hole_density_of_states_mass_mₑ": 30, "effective_density_of_valence_states_at_300_K_per_cm3": 4.1e+21, "distance_to_the_next_valence_band_of_its_spin_eV": 0.0}, "ground_state": {"method": "r²SCAN+rVV10", "program": "dft", "energy_above_hull_meV_per_atom": 26, "magnetic_order": "antiferromagnetic", "kind_of_order_is_decided_in_this_method": false}, "notes_on_the_results": {"notes": ["Electrons: 7.00 mₑ along a, 26.5 along c and 71 along b, with a harmonic mean of 15.4. Their density-of-states mass, with all bands and valleys, is 18.6 mₑ. Two bands of one spin meet at the edge, to within 5 meV.", "Holes: 220 mₑ along a, 300 along c and 710 along b, with a harmonic mean of 320. Their density-of-states mass, with all bands and valleys, is 29.7 mₑ. At the edge's own wavevector, the next band of its spin lies 0.02 eV lower. Among the states within 0.1 eV of the edge, that vertical distance falls to zero.", "The gap of these bands, 1.05 eV, is well under HSE06's, 3.05, so their edges may be other states than the real ones, or have other shapes.", "The conduction band may be cerium's 4f, which r²SCAN misplaces.", "The magnetic cell is twice as large as the crystal's primitive cell. That folds the bands, so the next band can be the same one, brought from another wavevector.", "A check of the slopes at some points suggests that the interpolation makes the electrons about 8% too heavy.", "The remaining notes are on the crystal's structure and ground state.", "The magnetic order is undecided, since the lowest states are too close to rank with confidence.", "The gap depends on the order: in r²SCAN+rVV10 and on the same k-points, another state, with a net moment of 1.0 μB per formula unit, has a gap that is 0.12 eV narrower.", "Beside the open 4f shell of trivalent Ce, the gap in r²SCAN+rVV10 usually opens at the 4f levels, and one of this size was typically a third of HSE06's in our tests."], "on_the_method": {"known_error": "We have no test on magnets or on bands as narrow as its electrons' and holes', whose masses depend strongly on the functional, and whose real carriers often hop as small polarons."}}, "run_times": {"this_property": ["r²SCAN+rVV10 single point with band energies, 7 runs (24 atoms, 72 k-points, spin-polarised): from 58 s (bands at 2 k-points) to 4.8 min (bands at 320 k-points) on 16 vCPUs, summing to 19 min.", "BoltzTraP2, band interpolation and Boltzmann transport (24 atoms, 20 bands, 360 irreducible k-points): 14 s on 4 vCPUs (AMD EPYC).", "Together these used 5.0 vCPU-hours."]}}